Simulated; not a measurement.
{"formula": "Na4Zr5O12", "space_group": "P-3m1", "property": "spin–orbit splittings at the band edges", "method": {"name": "r²SCAN with spin–orbit coupling", "program": "dft", "known_error": "In our tests on 11 semiconductors with no atom heavier than tellurium, r²SCAN's split-off energies were typically 5% under the measured ones (in Carrier and Wei, arXiv:cond-mat/0403409), while its gaps are usually too narrow, and its spin splittings have had only one test against measurement (Sakano et al., arXiv:1205.3005)."}, "notes": ["The bands, and so the gap, were made self-consistent with spin–orbit coupling, with no atom moved.", "The crystal has an inversion, which with time reversal keeps every level twofold, so no band's spins are split.", "The remaining notes are on the crystal's structure and ground state.", "The gap in r²SCAN is typically 20 to 30% too narrow, by our tests."], "structure": {"cell": {"a": 5.751, "c": 10.46}, "sites": [["Na", "2c", 0, 0, 0.2895], ["Na", "2d", "1/3", "2/3", 0.0817], ["Zr", "1a", 0, 0, 0], ["Zr", "2d", "1/3", "2/3", 0.4738], ["Zr", "2d", "1/3", "2/3", 0.7782], ["O", "6i", 0.165, 0.835, 0.8783], ["O", "6i", 0.4899, 0.5101, 0.6232]], "relaxed_in": "r²SCAN", "starting_structure": "a guess, made by putting other elements into another crystal's structure, and relaxing or resizing it with learned potentials"}, "values": {"r²SCAN_gap_without_the_coupling_eV": 3.04, "r²SCAN_gap_with_the_coupling_eV": 3.04, "valence_top_at": "Γ", "conduction_bottom_at": "Γ", "valence_spin_splitting_meV": 0, "valence_spin_splitting_coefficient_α_eV_Å": 0, "conduction_spin_splitting_meV": 0, "conduction_spin_splitting_coefficient_α_eV_Å": 0}, "ground_state": {"method": "r²SCAN", "program": "dft", "energy_above_hull_meV_per_atom": 91, "magnetic_order": "none"}, "notes_on_the_results": {"notes": ["Without the coupling, neither edge is a threefold level that lies clear of the other bands, so no split-off energy is given."]}, "run_times": {"this_property": ["r²SCAN+SOC single point with band energies (21 atoms, 36 k-points, with a search for the band edges over many further k-points): 11 s on 16 vCPUs (AMD EPYC)."]}}